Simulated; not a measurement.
{"film": "amorphous InGaZnO₄", "defect": "one added H", "series": "Added H atoms in amorphous InGaZnO₄, from site to site", "method": "Plane-wave PAW DFT in our DFT code, at the one k-point (¼, ¼, ¼) and at the film's own fixed lattice. r²SCAN found the structures, with the middle of a smooth cutoff at 330 eV in the searches and then at 540 eV. HSE06, DD-PBE0 and HISS are single points at those structures, at 510 eV. DD-PBE0 has 1/ε∞ = 0.276 of exact exchange, by the film's calculated ε∞, and HISS is a double range-separated hybrid. An even number of electrons was relaxed without spin, and then tested for a lower magnetic state in r²SCAN, but in the hybrids only at saddles with a narrow gap. \"HSE06, relaxed\" is no single point, but has each structure converged again in HSE06. At each charge DFT relaxed starting structures about the site, and for a full shell that stayed there a learned potential proposed more. The lowest form at the site was taken, which needn't be the lowest in the cell. Where hops were searched, it then settled, step by step, into any lower minimum that it reaches with its electrons kept, either over less than 0.2 eV or, if that minimum is no hop away, by a way no higher than its lowest hop. Values are for the settled form unless they say otherwise. H was searched throughout one sphere, of radius 3.5 Å about an O, so its forms lie at different places. At +1 it's a hydroxyl. At −1 it was searched as H⁻ on metal, and separately as a hydroxyl beside two electrons that metals trap within 4.2 Å of the H, and a level takes the lower of those in each method unless it says otherwise. That second search mostly began by drawing two metals together as the O between them made way. It had no learned potential, hops or settling, so how fast its form arises is unknown, and charge 0 wasn't started from it. A hop moves an O or H by over 1.5 Å to another site, or changes what an H is bonded to. It keeps any trapped electrons at every minimum and saddle on its way, and in r²SCAN has a barrier back of at least 0.15 eV. Its barrier is r²SCAN's highest saddle over the start, with no zero-point energy or correction for images. Where it has several, those within 0.1 eV of that one were tested too, and some lower ones, as where its prefactor is large. Its rate adds the waiting time over any of them that lengthens the wait by a quarter or more in some method. An untested one may still be the slowest. A rate is along that one way, and counts no time in any minimum but the start. A hop's end may fall further. A single hop may be undone, so these aren't the activation energies of diffusion. Climbing-image nudged elastic bands (NEBs) ran towards the likeliest neighbouring minima. A saddle was sought at each hump, and any that converged was relaxed down both sides, until saddles, or NEBs with no hump, joined the two ends, or a few rounds had run. The lowest hops found are given, with each sort of end in turn. Rates are from harmonic transition-state theory with quantum modes and no thermal expansion, times Skodje and Truhlar's tunnelling factor for a parabolic barrier. A prefactor is one saddle's rate divided by exp(−barrier/kT), so it includes the zero-point energy, which the barrier leaves out. Every method's rate has r²SCAN's prefactor, in which any other mode within 15 cm⁻¹ of zero counts as 15. The modes are the whole cell's, at the lower cutoff. Structures and charges are r²SCAN's. In, Ga and Zn count as bonded to O within 2.65, 2.35 and 2.5 Å, and to H within 2.45, 2.2 and 2.25. A bond to O is broken or made if it passes that by 0.15 Å on both sides. Coordinates are in Å from the O, the vacant site, the H or the middle of two H.", "film's_making": "The film is modelled by 8 cubic, periodic and stoichiometric cells of 168 atoms, with no surface and no hydrogen of their own. A learned potential cooled each from a melt, at 10 K/ps from 1,900 to 700 K, at no pressure. r²SCAN relaxed the cells to zero pressure, though a cube keeps a shear stress of about 1 GPa, and aged them: it put a vacancy (neutral, and +2) or a proton at each O, or a hydride beside each metal atom, relaxed, undid that and relaxed again, and kept any form that was over 0.04 eV lower with no O–O or metal–metal bond. A wider search can still find lower ones. A sputtered or ALD film isn't made so, and its structure may differ.", "known_errors": "At 34 sites r²SCAN's search was repeated with twice the effort and another seed. Of their 50 lowest barriers, 37 stayed within 0.05 eV. The rest moved by a median of 24%, and three several-fold, mostly as the defect began in another form. At the full cutoff and with opposite finite differences, 12 hops' r²SCAN prefactors moved by 0.08 of a decade (root mean square; 20%), but the harmonic approximation itself wasn't tested. Converged again in cells eight times as large, in r²SCAN at the lower cutoff, 61 barriers moved by 0.10 eV (root mean square; 12% of their mean), and most where the defect rearranges the film widely. Nine more had saddles whose filled level lay over r²SCAN's conduction edge or within 0.3 eV of it, and at least four of those ionised. Even with their electrons kept at the defect, the nine fell by 25% on average (17% in HSE06 at those structures), and two by over 75%. At the same structures, 31 r²SCAN barriers differed in VASP by 0.05 eV (root mean square; 6%). Against the RPA at the same structures, 36 barriers of defects with H were on average 12% lower in r²SCAN, and 7 to 8% in HSE06 and DD-PBE0, while HISS's scattered by 12%. For 24 of bare vacancies, the root mean square difference was 5% in HSE06 and DD-PBE0, 10% in r²SCAN and 14% in HISS. ", "lab_check": "We found no measurement of single hops in a film, or of H⁻'s, so only H⁺'s long-range diffusion was tested. For H⁺ in crystalline In₂O₃, HSE06's diffusivity at 450 °C was 6 times the measured one, within our bar of 30 times, but its activation energy was 44% (0.21 eV) too high, which misses our bar of 25%. In amorphous InGaZnO₄, HSE06's diffusivity (a geometric mean of eight cells) was off from four measured ones by a factor of 12 (from the logarithms' root mean square), within the bar of 30, being about 12 times too low at 100 °C and 19 times too high at 400. Its activation energy was 54% (0.44 eV) over the slope through those four, which misses the bar of 25%, and the other methods' were 46 to 68% over. The search was widened after the first comparison, in which HSE06 had a factor of 14 and 61%. The four are from one study, by way of a later paper's figure, of films rich in H whose ratio we took to be 1:1:1, and don't lie on one line: deuterium's slope up to 200 °C is 0.89 eV, and H's from 300 °C is 1.29. In crystalline ZnO, where we set no bar as measured slopes disagree, HSE06's diffusivity at 300 °C was about 85 times two measured ones, which traps may lower. Models of films' anneals and transistors' drift that were built on like calculations have missed their tests against measurements.", "cell": {"atoms": "In24 Ga24 Zn24 O96", "side_Å": 12.92, "film's_density_g/cm³": 5.84}, "site": "cell 3, site 99, an O that was chosen at random, apart from its cell's others", "charges": [{"charge": "+1", "start": {"hydrogen_is": "a hydroxyl", "hydrogen": [{"nearest_O_Å": 0.977, "next_O_Å": 1.94, "between_those_O_Å": 2.88, "nearest_O's_metals": "Zn at 2.03 Å (4 O), In at 2.19 Å (5 O), Zn at 2.42 Å (5 O)", "Bader_charge_e": 0.57}]}, "search": "17 relaxations at neighbouring places, 31 NEBs and 31 saddles, after pooling with another search in this cell", "hops": [{"hop": "the proton moves to another O", "saddles_on_the_way": 2, "at_the_highest": "H turns on its O", "H_moves_Å": [2.95], "film's_change": {"furthest_move": "Ga by 0.46 Å", "bonds_made": "1 Ga–O"}, "saddle": {"its_unstable_mode_moves_most": "H", "hydrogen": [{"nearest_O_Å": 0.97, "next_O_Å": 2.1, "between_those_O_Å": 2.96, "nearest_O's_metals": "Ga at 1.91 Å (4 O), In at 2.23 Å (6 O)", "Bader_charge_e": 0.56}], "atoms_within_3.5_Å_of_the_moving_H_xyz": "H 0.00 0.00 0.00; O 0.40 -0.70 0.54; O -1.22 0.48 -1.63; Zn 0.81 1.22 -1.57; Ga -1.05 -1.12 1.71; O -1.43 1.82 1.19; O 2.52 0.98 -0.56; In 2.62 -0.85 0.56; Zn -2.44 1.40 -0.39; Ga -1.60 -1.21 -2.37; O -2.68 -1.43 0.95; O -1.15 -2.68 -1.41; O -0.79 -0.16 3.20", "imaginary_wavenumber_cm⁻¹": 375}, "end": {"hydrogen_is": "a hydroxyl", "hydrogen": [{"nearest_O_Å": 0.988, "next_O_Å": 1.88, "between_those_O_Å": 2.84, "nearest_O's_metals": "Ga at 2.03 Å (5 O), Zn at 2.07 Å (4 O), In at 2.30 Å (6 O)", "Bader_charge_e": 0.61}]}, "end_over_the_start_eV": {"r²SCAN": 0.21, "HSE06": 0.28, "DD-PBE0": 0.31, "HISS": 0.43, "HSE06, relaxed": 0.28}, "barrier_eV": {"r²SCAN": 0.84, "HSE06": 0.95, "DD-PBE0": 0.98, "HISS": 1.1, "HSE06, relaxed": 0.95}, "barrier's_range_across_methods": {"eV": 0.26, "percent_of_their_mean": 27}, "zero-point_change_eV": -0.06, "rates": {"100 °C": {"prefactor_THz": 70.0, "log10_of_the_rate_per_second": {"r²SCAN": 2.6, "HSE06": 1.0, "DD-PBE0": 0.7, "HISS": -1.0, "HSE06, relaxed": 1.0}, "range_in_decades": 3.5, "H's_rate_over_D's": 1.5}, "250 °C": {"prefactor_THz": 55.0, "log10_of_the_rate_per_second": {"r²SCAN": 5.7, "HSE06": 4.6, "DD-PBE0": 4.3, "HISS": 3.2, "HSE06, relaxed": 4.6}, "range_in_decades": 2.5, "H's_rate_over_D's": 1.4}, "400 °C": {"prefactor_THz": 50.0, "log10_of_the_rate_per_second": {"r²SCAN": 7.4, "HSE06": 6.6, "DD-PBE0": 6.4, "HISS": 5.5, "HSE06, relaxed": 6.6}, "range_in_decades": 1.9, "H's_rate_over_D's": 1.4}}}, {"hop": "the proton moves to another O", "saddles_on_the_way": 3, "H_moves_Å": [3.51], "film's_change": {"furthest_move": "Zn by 0.79 Å", "move_over_0.5_Å": "1 Zn and 1 O", "bonds_broken": "1 Zn–O", "bonds_made": "1 Ga–O and 1 Zn–O"}, "saddle": {"its_unstable_mode_moves_most": "H", "hydrogen": [{"nearest_O_Å": 1.155, "next_O_Å": 1.28, "between_those_O_Å": 2.43, "nearest_O's_metals": "Ga at 1.86 Å (4 O), Zn at 1.97 Å (4 O), Zn at 2.50 Å (5 O)", "Bader_charge_e": 0.58}], "atoms_within_3.5_Å_of_the_moving_H_xyz": "H 0.00 0.00 0.00; O -0.70 0.60 -0.70; O 0.59 -0.77 0.84; Zn -0.42 -1.86 -0.47; Ga -1.55 1.20 0.85; In 1.88 0.91 1.27; Zn 0.50 1.24 -2.13; O -0.03 1.78 1.85; O 2.00 -0.12 -2.26; O 0.54 -2.32 -2.00; O -2.28 -2.15 -0.28; O -2.91 0.12 1.38; Zn 0.64 -1.04 3.09", "imaginary_wavenumber_cm⁻¹": 578}, "end": {"hydrogen_is": "a hydroxyl", "hydrogen": [{"nearest_O_Å": 0.968, "next_O_Å": 2.4, "between_those_O_Å": 3.18, "nearest_O's_metals": "Ga at 1.96 Å (5 O), Zn at 2.05 Å (4 O), In at 2.40 Å (6 O)", "Bader_charge_e": 0.55}]}, "end_over_the_start_eV": {"r²SCAN": 0.87, "HSE06": 0.96, "DD-PBE0": 0.98, "HISS": 1.09, "HSE06, relaxed": 0.96}, "barrier_eV": {"r²SCAN": 1.16, "HSE06": 1.2, "DD-PBE0": 1.22, "HISS": 1.34, "HSE06, relaxed": 1.2}, "barrier's_range_across_methods": {"eV": 0.18, "percent_of_their_mean": 15}, "zero-point_change_eV": -0.14, "rates": {"100 °C": {"prefactor_THz": 1200.0, "log10_of_the_rate_per_second": {"r²SCAN": -0.6, "HSE06": -1.1, "DD-PBE0": -1.4, "HISS": -3.0, "HSE06, relaxed": -1.1}, "range_in_decades": 2.4, "H's_rate_over_D's": 3.3}, "250 °C": {"prefactor_THz": 430.0, "log10_of_the_rate_per_second": {"r²SCAN": 3.5, "HSE06": 3.1, "DD-PBE0": 2.9, "HISS": 1.7, "HSE06, relaxed": 3.1}, "range_in_decades": 1.7, "H's_rate_over_D's": 2.4}, "400 °C": {"prefactor_THz": 250.0, "log10_of_the_rate_per_second": {"r²SCAN": 5.7, "HSE06": 5.4, "DD-PBE0": 5.2, "HISS": 4.4, "HSE06, relaxed": 5.5}, "range_in_decades": 1.4, "H's_rate_over_D's": 2.1}}}, {"hop": "the proton moves to another O", "saddles_on_the_way": 2, "H_moves_Å": [4.8], "film's_change": {"furthest_move": "O by 1.26 Å", "move_over_0.5_Å": "4 O and 1 Zn", "bonds_broken": "2 In–O, 1 Ga–O and 2 Zn–O", "bonds_made": "1 In–O, 1 Ga–O and 1 Zn–O"}, "saddle": {"its_unstable_mode_moves_most": "H", "hydrogen": [{"nearest_O_Å": 1.085, "next_O_Å": 1.4, "between_those_O_Å": 2.42, "nearest_O's_metals": "Ga at 1.94 Å (4 O), In at 2.31 Å (5 O), In at 2.44 Å (6 O)", "Bader_charge_e": 0.59}], "atoms_within_3.5_Å_of_the_moving_H_xyz": "H 0.00 0.00 0.00; O -0.11 1.08 0.06; O 0.59 -1.19 -0.43; Ga -1.68 0.75 -1.03; In 2.06 0.38 -0.31; Zn 0.74 -1.57 1.60; O -1.09 -0.86 2.09; Zn -0.36 -1.74 -2.06; O -0.95 0.14 -2.61; O -2.89 -0.37 -0.25; Zn -0.88 0.96 2.75; O 2.66 -0.50 1.46; Ga -2.75 -1.25 1.35; O -2.20 2.49 -0.90", "imaginary_wavenumber_cm⁻¹": 268}, "end": {"hydrogen_is": "a hydroxyl", "hydrogen": [{"nearest_O_Å": 1.047, "next_O_Å": 1.46, "between_those_O_Å": 2.5, "nearest_O's_metals": "In at 2.15 Å (5 O), In at 2.19 Å (6 O), Ga at 2.26 Å (5 O)", "Bader_charge_e": 0.63}]}, "end_over_the_start_eV": {"r²SCAN": 0.34, "HSE06": 0.31, "DD-PBE0": 0.32, "HISS": 0.37, "HSE06, relaxed": 0.31}, "barrier_eV": {"r²SCAN": 1.16, "HSE06": 1.18, "DD-PBE0": 1.19, "HISS": 1.29, "HSE06, relaxed": 1.18}, "barrier's_range_across_methods": {"eV": 0.13, "percent_of_their_mean": 11}, "zero-point_change_eV": -0.11, "rates": {"100 °C": {"prefactor_THz": 220.0, "log10_of_the_rate_per_second": {"r²SCAN": -1.3, "HSE06": -1.5, "DD-PBE0": -1.8, "HISS": -3.1, "HSE06, relaxed": -1.5}, "range_in_decades": 1.8, "H's_rate_over_D's": 2.4}, "250 °C": {"prefactor_THz": 98.0, "log10_of_the_rate_per_second": {"r²SCAN": 2.8, "HSE06": 2.7, "DD-PBE0": 2.5, "HISS": 1.6, "HSE06, relaxed": 2.7}, "range_in_decades": 1.3, "H's_rate_over_D's": 1.9}, "400 °C": {"prefactor_THz": 63.0, "log10_of_the_rate_per_second": {"r²SCAN": 5.1, "HSE06": 5.0, "DD-PBE0": 4.9, "HISS": 4.1, "HSE06, relaxed": 5.0}, "range_in_decades": 1.0, "H's_rate_over_D's": 1.7}}}, {"hop": "the proton moves to another O", "saddles_on_the_way": 1, "H_moves_Å": [2.29], "film's_change": {"furthest_move": "Zn by 0.44 Å"}, "saddle": {"its_unstable_mode_moves_most": "H", "hydrogen": [{"nearest_O_Å": 1.211, "next_O_Å": 1.28, "between_those_O_Å": 2.42, "nearest_O's_metals": "Ga at 1.90 Å (4 O), Zn at 2.00 Å (4 O), In at 2.24 Å (6 O)", "Bader_charge_e": 0.58}], "atoms_within_3.5_Å_of_the_moving_H_xyz": "H 0.00 0.00 0.00; O -0.58 -0.41 -0.98; O 0.05 0.44 1.20; Zn -1.77 0.56 0.29; Zn 2.13 0.06 -0.58; O 1.15 1.60 -1.39; Ga 0.34 -1.57 1.83; O 1.79 -1.59 0.57; Ga -0.51 -2.19 -1.65; O -1.43 -2.20 1.49; In -0.20 0.54 -2.98; O -1.87 2.46 -0.06; Zn -0.37 2.98 -1.25; In 0.95 2.41 1.99; O -3.31 -0.41 0.60", "imaginary_wavenumber_cm⁻¹": 1204}, "end": {"hydrogen_is": "a hydroxyl", "hydrogen": [{"nearest_O_Å": 0.978, "next_O_Å": 1.96, "between_those_O_Å": 2.88, "nearest_O's_metals": "Ga at 1.95 Å (4 O), Zn at 2.01 Å (4 O), In at 2.40 Å (6 O)", "Bader_charge_e": 0.57}]}, "end_over_the_start_eV": {"r²SCAN": 0.43, "HSE06": 0.52, "DD-PBE0": 0.54, "HISS": 0.65, "HSE06, relaxed": 0.52}, "barrier_eV": {"r²SCAN": 1.18, "HSE06": 1.29, "DD-PBE0": 1.32, "HISS": 1.48, "HSE06, relaxed": 1.28}, "barrier's_range_across_methods": {"eV": 0.3, "percent_of_their_mean": 23}, "zero-point_change_eV": -0.15, "rates": {"100 °C": {"prefactor_THz": 3000.0, "log10_of_the_rate_per_second": {"r²SCAN": -0.4, "HSE06": -1.9, "DD-PBE0": -2.3, "HISS": -4.5, "HSE06, relaxed": -1.8}, "range_in_decades": 4.1, "H's_rate_over_D's": 6.9}, "250 °C": {"prefactor_THz": 530.0, "log10_of_the_rate_per_second": {"r²SCAN": 3.4, "HSE06": 2.3, "DD-PBE0": 2.0, "HISS": 0.5, "HSE06, relaxed": 2.4}, "range_in_decades": 2.9, "H's_rate_over_D's": 3.5}, "400 °C": {"prefactor_THz": 240.0, "log10_of_the_rate_per_second": {"r²SCAN": 5.6, "HSE06": 4.8, "DD-PBE0": 4.5, "HISS": 3.3, "HSE06, relaxed": 4.8}, "range_in_decades": 2.3, "H's_rate_over_D's": 2.6}}}]}, {"charge": "−1", "start": {"hydrogen_is": "H on metal", "hydrogen": [{"nearest_O_Å": 2.347, "its_metals": "Zn at 1.72 Å (4 O), In at 1.79 Å (5 O)", "Bader_charge_e": -0.43}]}, "search": "22 relaxations at neighbouring places, 14 NEBs and 18 saddles", "ionising": "It can give electrons to the conduction band, as it becomes a hydroxyl. In r²SCAN the lowest such way found has its top 1.02 eV over the start. That is only an upper bound, and has no rate, since the band lies well over its true edge at this k-point.", "hops": [{"hop": "H moves among the metals", "saddles_on_the_way": 3, "H_moves_Å": [4.04], "film's_change": {"furthest_move": "O by 0.96 Å", "move_over_0.5_Å": "3 O and 1 Zn", "bonds_broken": "1 Ga–O", "bonds_made": "1 In–O, 1 Ga–O and 1 Zn–O"}, "saddle": {"its_unstable_mode_moves_most": "H", "hydrogen": [{"nearest_O_Å": 2.35, "its_metals": "Zn at 1.71 Å (4 O), Ga at 2.18 Å (4 O)", "Bader_charge_e": -0.47}], "atoms_within_3.5_Å_of_the_moving_H_xyz": "H 0.00 0.00 0.00; Zn 0.95 -0.08 -1.41; Ga -0.47 -1.97 0.79; Zn -2.21 0.32 -0.69; O -1.76 1.17 1.02; O 0.97 -2.12 -0.43; O -1.48 -0.62 -2.15; In 0.01 2.48 1.09; O -0.40 -1.16 2.44; O 0.19 1.51 -2.45; O 1.72 2.39 -0.09; O 2.96 -0.05 -0.76; Zn -1.27 0.54 2.91; O -2.30 -2.37 0.42; O 0.72 1.60 2.83", "imaginary_wavenumber_cm⁻¹": 156}, "end": {"hydrogen_is": "H on metal", "hydrogen": [{"nearest_O_Å": 2.359, "its_metals": "Ga at 1.57 Å (4 O), Zn at 1.71 Å (4 O)", "Bader_charge_e": -0.44}]}, "end_over_the_start_eV": {"r²SCAN": 0.42, "HSE06": 0.39, "DD-PBE0": 0.38, "HISS": 0.37, "HSE06, relaxed": 0.39}, "barrier_eV": {"r²SCAN": 0.85, "HSE06": 0.88, "DD-PBE0": 0.89, "HISS": 1.0, "HSE06, relaxed": 0.87}, "barrier's_range_across_methods": {"eV": 0.15, "percent_of_their_mean": 17}, "zero-point_change_eV": -0.07, "rates": {"100 °C": {"prefactor_THz": 20.0, "log10_of_the_rate_per_second": {"r²SCAN": 1.9, "HSE06": 1.5, "DD-PBE0": 1.3, "HISS": -0.2, "HSE06, relaxed": 1.5}, "range_in_decades": 2.1, "H's_rate_over_D's": 1.5}, "250 °C": {"prefactor_THz": 13.0, "log10_of_the_rate_per_second": {"r²SCAN": 5.0, "HSE06": 4.7, "DD-PBE0": 4.5, "HISS": 3.5, "HSE06, relaxed": 4.7}, "range_in_decades": 1.5, "H's_rate_over_D's": 1.3}, "400 °C": {"prefactor_THz": 10.0, "log10_of_the_rate_per_second": {"r²SCAN": 6.7, "HSE06": 6.5, "DD-PBE0": 6.4, "HISS": 5.5, "HSE06, relaxed": 6.5}, "range_in_decades": 1.2, "H's_rate_over_D's": 1.3}}}, {"hop": "H moves among the metals", "saddles_on_the_way": 1, "H_moves_Å": [3.78], "film's_change": {"furthest_move": "O by 0.87 Å", "move_over_0.5_Å": "4 O and 1 Zn", "bonds_broken": "1 In–O and 1 Ga–O", "bonds_made": "1 Ga–O and 1 Zn–O"}, "saddle": {"its_unstable_mode_moves_most": "H", "hydrogen": [{"nearest_O_Å": 2.321, "its_metals": "Zn at 1.61 Å (4 O)", "Bader_charge_e": -0.39}], "atoms_within_3.5_Å_of_the_moving_H_xyz": "H 0.00 0.00 0.00; Zn 0.53 -1.27 -0.84; O 2.09 0.22 -0.98; O 0.29 2.12 0.90; O -1.09 -2.22 0.19; In -0.74 2.09 -1.15; O -2.22 0.59 -1.17; Zn 2.11 1.35 0.64; Ga -1.48 -1.54 1.84; O -2.14 0.19 1.83; O 0.00 -0.95 2.90; In -0.66 1.28 2.77; O -0.40 -1.90 -2.50; In -2.36 -1.61 -1.58; Ga -3.22 0.49 0.39", "imaginary_wavenumber_cm⁻¹": 396}, "end": {"hydrogen_is": "H on metal", "hydrogen": [{"nearest_O_Å": 2.444, "its_metals": "In at 1.75 Å (4 O)", "Bader_charge_e": -0.4}]}, "end_over_the_start_eV": {"r²SCAN": 0.23, "HSE06": 0.19, "DD-PBE0": 0.19, "HISS": 0.23, "HSE06, relaxed": 0.19}, "barrier_eV": {"r²SCAN": 1.28, "HSE06": 1.34, "DD-PBE0": 1.35, "HISS": 1.42, "HSE06, relaxed": 1.34}, "barrier's_range_across_methods": {"eV": 0.14, "percent_of_their_mean": 11}, "zero-point_change_eV": -0.06, "rates": {"100 °C": {"prefactor_THz": 150.0, "log10_of_the_rate_per_second": {"r²SCAN": -3.1, "HSE06": -3.9, "DD-PBE0": -4.1, "HISS": -5.0, "HSE06, relaxed": -3.9}, "range_in_decades": 1.9, "H's_rate_over_D's": 1.6}, "250 °C": {"prefactor_THz": 120.0, "log10_of_the_rate_per_second": {"r²SCAN": 1.7, "HSE06": 1.2, "DD-PBE0": 1.0, "HISS": 0.4, "HSE06, relaxed": 1.2}, "range_in_decades": 1.4, "H's_rate_over_D's": 1.5}, "400 °C": {"prefactor_THz": 100.0, "log10_of_the_rate_per_second": {"r²SCAN": 4.4, "HSE06": 4.0, "DD-PBE0": 3.9, "HISS": 3.4, "HSE06, relaxed": 4.0}, "range_in_decades": 1.1, "H's_rate_over_D's": 1.4}}}]}], "note_on_the_runs": "A run of rough relaxations has up to four, with the time of all and the steps of the longest.", "run_times": ["rough r²SCAN relaxations of a search, in our DFT code, 2 runs (169 atoms): 102 to 330 s each on 4 vCPUs (AMD EPYC).", "rough r²SCAN relaxations of a search, in our DFT code, 9 runs (169 atoms): 142 to 379 s each on 8 vCPUs (AMD EPYC).", "rough r²SCAN bands, with their saddles and descents, in our DFT code, 45 runs (169 atoms): 147 to 1,623 s each on 8 vCPUs (AMD EPYC).", "a rough r²SCAN saddle and its descents, in our DFT code (169 atoms): 513 s on 4 vCPUs (Intel Xeon).", "r²SCAN saddle search and single point, in our DFT code, 7 runs (169 atoms): 234 to 310 s each on 8 vCPUs (AMD EPYC, AMD EPYC 9755).", "single points in HSE06, DD-PBE0, HISS, with the search for lower states, in our DFT code, 2 runs (169 atoms): 39 to 40 s each on one H100.", "HSE06 saddle search and single point, in our DFT code (169 atoms): 29 s on one H100.", "r²SCAN relaxation and single point, in our DFT code, 6 runs (169 atoms): 199 to 316 s each on 8 vCPUs (AMD EPYC, AMD EPYC 9755).", "HSE06 relaxation and single point, in our DFT code (169 atoms): 22 s on one H100.", "the whole cell's rough r²SCAN force constants, by finite differences, in our DFT code, 7 runs (169 atoms): 169 to 192 s each on one H200.", "the whole cell's rough r²SCAN force constants, by finite differences, in our DFT code (169 atoms): 181 s on one H100.", "single points in HSE06, DD-PBE0, HISS, with the search for lower states, in our DFT code, 10 runs (169 atoms): 37 to 92 s each on one H200.", "HSE06 saddle search and single point, in our DFT code, 5 runs (169 atoms): 26 to 36 s each on one H200.", "HSE06 relaxation and single point, in our DFT code, 5 runs (169 atoms): 20 to 28 s each on one H200."]}